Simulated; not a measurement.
{"formula": "AgZn2InS4", "space_group": "I-42m", "property": "point defect", "of": {"defect": "In on Zn's site"}, "method": {"name": "r²SCAN supercell at one k-point, searched from several starting structures in PBEsol, corrected for its size, and set against HSE06's band edges", "program": "VASP 6.6.1, with our DFT code for the band edges and the permittivity, and pydefect 0.10.1 for the correction"}, "notes": ["Charges from +1 to −3 were calculated, in a supercell of 48 atoms whose images lie 10.5 Å apart. There, at one mean-value k-point, away from Γ, VASP relaxed 18 defect structures with PBEsol, and then, with r²SCAN, the best at each charge that the defect held. A relaxation stops, often at its first step in the second functional, once it is predicted to gain under 4 meV more in the first or 8 meV in the second, and that gain is counted. One that runs out of steps may have up to 50 meV left. The size correction (after Kumagai and Oba) uses a static permittivity of 9.1 to 9.3 by axis.", "Only the nearest neighbours are listed, so longer bonds may be left out.", "The remaining notes are on the crystal's structure and ground state.", "r²SCAN puts Cu's and Ag's filled d levels too high, so such a compound's gap is typically 0.6 to 1.1 eV too narrow, and can close."], "caution": "Some of these results are doubtful; see the notes after them.", "values": {"host_band_gap_eV": 2.18, "stable_charges": [1, 0], "transition_levels": [{"charges": "+1/0", "above_valence_band_eV": 2.15, "below_conduction_band_eV": 0.03, "kind": "shallow donor"}], "formation_energy_with_fermi_level_at_valence_band_top_eV": {"+1": -1.12, "0": 1.03, "-1": 3.5}, "formation_energy_with_fermi_level_in_mid_gap_eV": -0.03, "growth_for_these_energies": {"favours_the_defect": "most", "chemical_potentials_from_elements_at_0_K_eV": {"In": -0.93, "Zn": -1.28}, "in_equilibrium_with": ["the phases into which the crystal would decompose, in its place", "elemental Ag", "solid ZnS from the Materials Project", "solid AgInS₂ from the Materials Project", "solid AgIn₅S₈ from the Materials Project"]}, "opposite_growth": {"chemical_potentials_from_elements_at_0_K_eV": {"In": -2.06, "Zn": -1.93}, "in_equilibrium_with": ["the phases into which the crystal would decompose, in its place", "solid ZnS from the Materials Project", "solid AgInS₂ from the Materials Project", "solid AgS₂ (structure by analogy)", "solid Ag₂S from the Materials Project"], "adds_to_formation_energy_eV": 0.48}}, "structure": {"cell": {"a": 5.588, "c": 11.236}, "sites": [["Ag", "2a", 0, 0, 0], ["Zn", "4d", 0, 0.5, 0.25], ["In", "2b", 0, 0, 0.5], ["S", "8i", 0.2455, 0.2455, 0.3637]], "relaxed_in": "r²SCAN", "starting_structure": "a calculated one, made by putting other elements into a structure from the Materials Project or the Crystallography Open Database and relaxing it with the learned potential PET-OMat"}, "ground_state": {"method": "r²SCAN", "program": "our DFT code", "energy_above_hull_meV_per_atom": 18, "magnetic_order": "none"}, "notes_on_the_results": {"notes": ["Aligned by the mean electrostatic potential, HSE06's valence-band top lies 0.46 eV below r²SCAN's, and its conduction-band bottom 0.20 eV above r²SCAN's, whose gap is 1.52 eV with the supercell's settings. Unless it is said below, a deep level stays put while those edges move, so its depth changes by that edge's shift.", "The level (+1/0) is shallow: no deeper state of its electron was found by a search that began in PBEsol, and a hydrogen-like model with a calculated band mass of 0.18 free-electron masses binds it by roughly 0.03 eV. No negative state was found to be stable in the gap (though the crossing (+1/−1) lies only 0.13 eV inside the conduction band).", "At a charge of +1, it has 4 S at 2.46 Å, where Zn had 4 S at 2.35 Å.", "At a charge of −1 it or the atoms near it can rearrange, but the best such structure that was found misses being stable by 0.30 eV where it comes nearest: it has 3 S at 2.66 to 2.78 Å and 1 In at 3.12 Å, where Zn had 4 S at 2.35 Å (of which 1 S is now 3.26 Å away), and lies 0.6 Å off the site, and one S atom has moved 1.3 Å away from the defect's site.", "These energies put the crystal 18 meV per atom above its competing phases of other formulas, which is within the functional's error, so it is taken as level with them, which narrows the chemical potentials' range or fixes them.", "With the Fermi level at the valence-band top, the formation energy is 6.61 eV at a charge of −2 and 9.60 eV at −3. By these runs those charges are never stable, and in a larger cell the defect may not keep them.", "With the Fermi level less than 1.12 eV above the valence-band top its energy is below zero, so it would form until it had pushed the Fermi level back."], "on_the_method": {"known_error": "This sort of defect wasn't checked systematically, but donors' levels deeper than 0.1 eV were 0.4 eV from measured ones on average, and anion vacancies' 0.6 eV; formation energies were 0.5 eV off for Schottky and Frenkel pairs, nearly all in halides, and a like calculation of neutral oxygen vacancies was 0.8 eV off."}}, "run_times": {"this_property": ["Our DFT code, r²SCAN single point (8 atoms, 75 k-points): 9 s on 4 vCPUs (AMD EPYC).", "Our DFT code, HSE06 single point (8 atoms, 75 k-points): 25 s on 16 vCPUs (AMD EPYC).", "Our DFT code, r²SCAN single point with band energies (8 atoms, 147 k-points, bands at 4 k-points): 10 s on 4 vCPUs (AMD EPYC).", "Our DFT code, r²SCAN DFPT Γ-point phonons, permittivity and Born charges with their ground state (8 atoms, 5×5×5 k-mesh, 7×7×7 k-mesh for the density and further k-points of its own for the field's response): 28 s on 16 vCPUs (AMD EPYC).", "pydefect, finite-size charge corrections, 24 runs: 2 to 3 s each on 4 vCPUs, summing to 57 s.", "Its runs, timed or not, include those on the perfect crystal, and any on an element, but not those behind its hull of competing phases."]}}